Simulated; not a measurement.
{"formula": "Mg(NO3)2·2H2O", "space_group": "P2_1/c", "property": "one free layer's structure and bands, and the energy to peel it off the crystal", "method": {"name": "r²SCAN+rVV10, with HSE06 for the gap that is marked so", "program": "dft", "known_error": "In our tests its exfoliation energies lay within the wide scatter of measurements for three crystals and 35% under the one measurement for a fourth, the gaps of 11 monolayers were on average a fifth narrower than tunnelling spectra give on a substrate (which itself narrows them), and the ionisation energies of three dichalcogenides were within 0.15 eV of the usual values on a substrate, so that with the narrow gaps their affinities came out 0.4 to 0.6 eV too large, while wide-gap BN's ionisation energy was 1.5 eV too small. Those tests were all without HSE06."}, "notes": ["The layers touch through hydrogen atoms and may be held by hydrogen bonds, which hold none of the crystals in our tests.", "X lies along the layer's a, and Y along its b.", "The layer's values leave out spin–orbit coupling.", "The shortest contact between the crystal's layers is H–O.", "The layer was relaxed with about 14 Å of vacuum between its images, keeping its symmetry, and wasn't tested for distortions or unstable vibrations. Its cell is converged to about 0.3% by its stress, with any steps made between relaxations in fixed cells.", "The space group and the ground state are the bulk crystal's, as are the sizes of the errors in the later notes, though their warnings about the method hold for the layer too.", "The remaining notes are on the crystal's structure and ground state.", "The gap in r²SCAN+rVV10 is typically 20 to 30% too narrow, by our tests."], "caution": "Some of these results are doubtful; see the notes after them.", "structure": {"free_layer": {"layer_group_in_its_standard_setting": "p2_1/b11", "cell": {"a": 5.48, "b": 9.1, "gamma": 90.0}, "columns": ["element", "x", "y", "height_Å"], "atoms": [["Mg", 0.0, 0.0, 0.0], ["Mg", 0.5, 0.5, 0.0], ["N", 0.6546, 0.2116, -1.388], ["N", 0.8454, 0.7116, -1.388], ["N", 0.1546, 0.2884, 1.388], ["N", 0.3454, 0.7884, 1.388], ["H", 0.1634, 0.5344, -1.918], ["H", 0.3366, 0.0344, -1.918], ["H", 0.2164, 0.8745, -1.889], ["H", 0.2836, 0.3745, -1.889], ["H", 0.7164, 0.6255, 1.889], ["H", 0.7836, 0.1255, 1.889], ["H", 0.6634, 0.9656, 1.918], ["H", 0.8366, 0.4656, 1.918], ["O", 0.0219, 0.7188, -2.177], ["O", 0.4781, 0.2188, -2.177], ["O", 0.7019, 0.6053, -1.481], ["O", 0.7981, 0.1053, -1.481], ["O", 0.2353, 0.4591, -1.352], ["O", 0.2647, 0.9591, -1.352], ["O", 0.6906, 0.3082, -0.521], ["O", 0.8094, 0.8082, -0.521], ["O", 0.1906, 0.1918, 0.521], ["O", 0.3094, 0.6918, 0.521], ["O", 0.7353, 0.0408, 1.352], ["O", 0.7647, 0.5409, 1.352], ["O", 0.2019, 0.8947, 1.481], ["O", 0.2981, 0.3947, 1.481], ["O", 0.5219, 0.7812, 2.177], ["O", 0.9781, 0.2812, 2.177]], "relaxed_in": "r²SCAN+rVV10"}, "bulk_crystal": {"cell": {"a": 5.682, "b": 5.862, "c": 8.504, "beta": 91.21}, "sites": [["Mg", "2a", 0, 0, 0], ["N", "4e", 0.2508, 0.1543, 0.3025], ["H", "4e", 0.3261, 0.7003, 0.0971], ["H", "4e", 0.3963, 0.7009, 0.4384], ["O", "4e", 0.0605, 0.1144, 0.2311], ["O", "4e", 0.2592, 0.7409, 0.4988], ["O", "4e", 0.2481, 0.2314, 0.9275], ["O", "4e", 0.4413, 0.0825, 0.2537]], "relaxed_in": "r²SCAN+rVV10", "starting_structure": "a calculated one from the Materials Project"}}, "values": {"exfoliation_energy_meV_per_Å2": 23.4, "exfoliation_energy_meV_per_atom": 39, "exfoliation_energy_without_relaxing_the_layer_meV_per_Å2": 52.1, "layer_band_gap_eV": 4.13, "layer_gap_is_direct": null, "layer_least_direct_gap_eV": 4.22, "layer_least_direct_gap_at": "a point 0.7 of the way from Γ to X", "layer_band_gap_hse06_eV": 5.64, "layer_ionisation_energy_eV": 7.35, "layer_electron_affinity_eV": 3.23, "layer_magnetic_order": "none", "layer_thickness_between_outermost_nuclei_Å": 4.35, "layer_strain_when_freed_percent": {"least": -6.5, "greatest": 7.0}, "layer_spacing_in_the_crystal_Å": 5.68, "shortest_contact_between_layers_Å": 1.94}, "ground_state": {"method": "r²SCAN+rVV10", "program": "dft", "energy_above_hull_meV_per_atom": 0, "magnetic_order": "none"}, "notes_on_the_results": {"notes": ["The layer changes its shape when it's freed, with atoms moving by up to 0.9 Å.", "The layer's gap comes out indirect, with its valence top at Γ and its conduction bottom at X, but by under 0.1 eV, too little for the method to settle.", "In HSE06, by the DFT code, at the same positions and without spin–orbit coupling, the layer's gap is 5.64 eV, indirect by 0.10 eV. The nitrate ion also absorbs light near 4.1 eV, by an excitation within the ion, which a band gap leaves out (in water at 303 nm: Holliman et al., 2017, Sci. Rep. 7, 11105). The crystal's gap in HSE06 is 5.55 eV."]}, "run_times": {"this_property": ["r²SCAN+rVV10 single point, 16 runs (30 atoms): from 7 s (12 k-points, cell with vacuum) to 10 s (15 k-points, cell with vacuum) on 16 vCPUs (AMD EPYC), summing to 2.3 min.", "r²SCAN+rVV10 relaxation in a fixed cell, 12 runs (30 atoms): from 10 s (12 k-points, cell with vacuum, 4 steps) to 32 s (60 k-points, 13 steps) on 16 vCPUs (AMD EPYC), summing to 3.2 min.", "r²SCAN+rVV10 single point with band energies, 2 runs (30 atoms, 15 k-points, cell with vacuum): 20 s (bands at 32 k-points) and 24 s (bands at 61 k-points) on 16 vCPUs (AMD EPYC).", "HSE06 single point with band energies (30 atoms, 6 k-points, bands at 2 k-points, cell with vacuum): 44 s on 32 vCPUs (AMD EPYC).", "HSE06 single point (30 atoms, 24 k-points): 15 s on 16 vCPUs (AMD EPYC).", "Together these used 2.1 vCPU-hours."]}}